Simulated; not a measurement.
{"formula": "Ti3Pd2", "space_group": "P4/mmm", "property": "magnetic moments under pressure", "method": {"name": "r²SCAN, from cells of slightly less and more volume with the shape and atoms relaxed, at 0 K", "program": "dft", "known_error": "In our tests of r²SCAN on three strongly magnetic metals, the net moment's fall with pressure was within 12% of the measured one in two of them, but three times too small in YFe₂, and in 29 crystals whose d ln m/d ln V was 1 or more, another meta-GGA found no magnetic order in half, and typically differed by a factor of two in the rest."}, "notes": ["The remaining notes are on the crystal's structure and ground state.", "r²SCAN can give a metal moments that are too large, or that the real one lacks, and can choose the wrong order."], "caution": "The crystal's structure or ground state is in some doubt; see the notes after the results.", "structure": {"cell": {"a": 2.866, "c": 19.228}, "sites": [["Ti", "1a", 0, 0, 0], ["Ti", "1d", 0.5, 0.5, 0.5], ["Ti", "2g", 0, 0, 0.1976], ["Ti", "2g", 0, 0, 0.3944], ["Pd", "2h", 0.5, 0.5, 0.0988], ["Pd", "2h", 0.5, 0.5, 0.2962]], "relaxed_in": "r²SCAN", "starting_structure": "a calculated one from the Alexandria database"}, "values": {"log_moment_slope_with_log_volume": 1.57, "hydrostatic_bulk_modulus_GPa": 151}, "ground_state": {"method": "r²SCAN", "program": "dft", "energy_above_hull_meV_per_atom": 57, "magnetic_order": "ferrimagnetic", "kind_of_order_is_decided_in_this_method": false}, "notes_on_the_results": {"notes": ["With 2% less and more volume (steps of 0.02 in ln V), and the shape and atoms relaxed, in the same magnetic order, the pressure changes by +3.15 and −2.88 GPa, which is a bulk modulus of 151 GPa. Each 1% of volume changes a by 0.39% and c by 0.22%.", "The integral of the spin density's size, which is 0.27 μB per atom, changes by −3.11% when squeezed and by +3.18% when stretched, so d ln m/d ln V is 1.57. The net moment changes by −0.027 and +0.027 μB per formula unit.", "The remaining notes are on the crystal's structure and ground state.", "The magnetic order is undecided, since the lowest states are too close to rank with confidence."]}, "run_times": {"this_property": ["r²SCAN relaxation in a fixed cell, 7 runs (10 atoms, 576 k-points, spin-polarised): from 15 s (1 step) to 32 s (3 steps) on 16 vCPUs (AMD EPYC), summing to 2.5 min."]}}